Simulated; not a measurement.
{"step": "CH3CH2OH* → CH3CHOH* + H*", "covered_by": "(Cp)*, 3 in the cell, or 1.9 a nm²", "abbreviations": {"Cp": "cyclopentadienyl, C5H5"}, "face": "Ir(111)", "about": "Part of a network of reactions for the thermal atomic layer deposition of Ir on itself. The slab was cut from the crystal at rev-vdW-DF2's lattice (a = 3.859 Å), and is 11.1 Å thick, with its lowest 67% of atoms held. In rev-vdW-DF2's tests of this slab with Cl, CO and an adatom, a finer k-mesh than the energies' moved an energy of adsorption by up to 0.02 eV (1.0%), a wider cell (where the site was the same) by 0.05 eV (2.3%), and more held layers by 0.06 eV (2.9%), where the percentages are of those energies' mean size.", "method": "Plane-wave PAW DFT in our DFT code. rev-vdW-DF2 made the structures and vibrations, from starts that learned potentials proposed, and r²SCAN+rVV10, optB88-vdW and RPBE are single points on those structures. optB88-vdW is close kin to rev-vdW-DF2, so their agreement shows little. RPBE has no dispersion, so it binds large fragments too weakly, to the slab and to each other. A star marks what is adsorbed. Energies are electronic, with no zero-point energy unless they say so. PET-MAD ran with D3 dispersion. The slab is Ir150, with its lowest 100 atoms held, in a cell of 1.61 nm² by 30 Å, with a dipole correction. Its k-mesh is 2×2 shifted for structures and 3×3 shifted for energies, which are extrapolated from a Gaussian smearing of 0.2 eV. Each energy had a search for lower electronic states. rev-vdW-DF2's also tested for a magnet, and the other methods have spin only where it found one. In a bond or a structure the slab's atoms are marked (s) and the layer's (l), and z is from the slab's highest atom under the layer alone. Atoms count as bonded within 1.22 times the sum of their covalent radii plus 0.1 Å, and hollows of different stacking aren't told apart. Wavenumbers are with the slab held still, so by the reduced mass the stretch of a bond to one of its atoms is too low, by up to about half where that atom is much the lighter. The layer is held still too, so the stretch of a heavy atom's bond to one of its light atoms can be several times too low. The layer's copies are spectators, and whatever the equation names is added to them. Every structure has that same count, which stay whole on the slab but are arranged anew, and its energy is taken against the layer alone, as its own search arranged it, which needn't be the lowest way. What is added can squeeze the spectators into the rest of a small cell, which can cost more than on a wide face at this coverage. Only a metal atom that is added, bare or in a complex, may bond to spectators, and not if one of its ligands is their like. Any other bond to one counts as another species, and so as another step. Whether such a layer would form, or last at a process's temperature, isn't tested here. Each reactant and product is at its lowest found, in a cell of its own with the whole layer.", "the_layer_alone_in_rev-vdW-DF2": {"copies_by_their_bonds": {"C to 1 Ir (×5)": 3}}, "search": "The learned potential PET-MAD began 18 scans and 40 guesses with the bonds half made, tried tops in 112 further arrangements of the spectators, and refined the lowest. DFT tried 3 of its lowest paths, and a lower one may exist. Moves between sites, of the spectators too, are taken to be faster than the step.", "known_errors": ["Against 15 barriers of small molecules on Ru, Rh, Ir and NiAl, derived from measurements (three are those of functionals that match molecular beams, one of them RPBE), the mean absolute error was 0.41 eV (46% of the mean size) in rev-vdW-DF2, 0.50 (55%) in r²SCAN+rVV10, 0.35 (39%) in optB88-vdW and 0.16 (18%) in RPBE. On average rev-vdW-DF2 put the 7 from the gas 0.56 eV (77%) too low, the 5 splittings on the surface 0.29 eV (31%) too low and the 3 recombinations 0.28 eV (22%) too high. In rev-vdW-DF2, 29 differences between them of over 0.2 eV (0.87 on average) were 58% off, and 86% had the right sign. So rev-vdW-DF2 missed our pass mark (0.2 eV and 25%, with differences under 50% off and 85% right in sign). RPBE met it. Trends between faces are barely tested. No measured case had a halogen, a precursor or a large ligand, or was on Mo or a silicide.", "That check is of clean faces. Among spectators only two values were checked, water's binding among O on Ru and CO's barrier to burning among O on Rh (with 0.44 of a layer, against the measured 0.5), and the mean absolute error was 0.18 eV (20% of the mean size) in rev-vdW-DF2, 0.33 (37%) in r²SCAN+rVV10, 0.18 (21%) in optB88-vdW and 0.27 (30%) in RPBE. These are too few for a pass.", "A lower arrangement may exist. A fragment that is no step's reactant has seldom had such a start.", "Of 161 random states and tops on covered faces, a search twice as long from another seed found one lower by over 0.1 eV for 29 (18%), by 1.12 eV at most, and only a higher one for 25. It found one for 1 of the 2 that had none.", "In 14 random cases with no spin in the narrower cells, VASP's r²SCAN+rVV10 gave the saddles' heights over their two ends within 0.008 eV of this program's on average (1.0% of their mean size), and 0.04 eV at worst."], "outcome": "The top is a saddle that was converged on DFT's forces, with a negative curvature along its mode. DFT relaxations from its two sides gave the structures before and after it. Those could stop at 0.05 eV/Å, so either may be a shelf and no true minimum.", "top_above_the_reactants_eV": {"covered": {"rev-vdW-DF2": 0.7, "r²SCAN+rVV10": 0.71, "optB88-vdW": 0.79, "RPBE": 0.7, "range": "0.09 eV, 12% of their mean size (0.09 eV without RPBE)"}, "clean": {"rev-vdW-DF2": 0.66, "r²SCAN+rVV10": 0.7, "optB88-vdW": 0.75, "RPBE": 0.69}}, "top_above_the_free_molecule_eV": {"covered": {"rev-vdW-DF2": 0.02, "r²SCAN+rVV10": -0.15, "optB88-vdW": 0.04, "RPBE": 1.01, "range": "1.16 eV, 380% of their mean size (0.19 eV without RPBE)", "signs": "differ"}, "clean": {"rev-vdW-DF2": -0.12, "r²SCAN+rVV10": -0.3, "optB88-vdW": -0.08, "RPBE": 0.72}}, "top_above_the_products_eV": {"covered": {"rev-vdW-DF2": 0.92, "r²SCAN+rVV10": 1.04, "optB88-vdW": 0.96, "RPBE": 0.66, "range": "0.38 eV, 42% of their mean size (0.12 eV without RPBE)"}, "clean": {"rev-vdW-DF2": 0.91, "r²SCAN+rVV10": 1.06, "optB88-vdW": 0.92, "RPBE": 0.69}}, "reaction_energy_eV": {"covered": {"rev-vdW-DF2": -0.22, "r²SCAN+rVV10": -0.33, "optB88-vdW": -0.16, "RPBE": 0.03, "range": "0.36 eV, 195% of their mean size (0.17 eV without RPBE)", "signs": "too near zero to tell"}, "clean": {"rev-vdW-DF2": -0.24, "r²SCAN+rVV10": -0.35, "optB88-vdW": -0.18, "RPBE": 0.0}}, "rise_of_the_top_from_the_clean_face_eV": {"rev-vdW-DF2": 0.14, "r²SCAN+rVV10": 0.15, "optB88-vdW": 0.12, "RPBE": 0.29, "range": "0.17 eV, 97% of their mean size (0.03 eV without RPBE)", "signs": "agree"}, "rates": {"about": "By transition-state theory, at kT/h over the highest in free energy of the top and the two sides, with no tunnelling, diffusion or count of equivalent paths. Where two fragments meet, a constant is per site, and is to be multiplied by both coverages. The adsorbate's atoms vibrate harmonically on a rigid slab, with imaginary modes and those under 50 cm⁻¹ raised to that, which understates the entropy of what is loosely bound. They leave out the layer's own vibrations and the entropy of its arrangements.", "°C": [200, 300, 400], "forward": {"rev-vdW-DF2_zero_point_change_to_the_top_eV": -0.15, "rev-vdW-DF2_prefactor_over_the_top_at_300_°C_per_s": "4.2e+12", "log10_rate_constant_per_s": {"rev-vdW-DF2": [6.8, 7.8, 8.6], "r²SCAN+rVV10": [6.6, 7.7, 8.5], "optB88-vdW": [5.8, 7.0, 7.9], "RPBE": [6.8, 7.8, 8.6], "range": [1.0, 0.8, 0.7], "range_without_RPBE": [1.0, 0.8, 0.7]}}, "backward": {"rev-vdW-DF2_zero_point_change_to_the_top_eV": -0.04, "rev-vdW-DF2_prefactor_over_the_top_at_300_°C_per_s": "3.7e+13", "log10_rate_constant_per_s": {"rev-vdW-DF2": [4.1, 5.8, 7.0], "r²SCAN+rVV10": [2.8, 4.8, 6.1], "optB88-vdW": [3.7, 5.5, 6.7], "RPBE": [6.8, 8.1, 8.9], "range": [4.0, 3.3, 2.8], "range_without_RPBE": [1.3, 1.0, 0.9]}}, "from_the_gas": {"about": "Of an ideal gas that is trapped at every collision, and then either leaves or takes this step, on 15 sites a nm². It assumes a free way to where the path begins, which may be a ready hole in the layer, so the real chance may be orders of magnitude lower.", "collisions_per_site_and_s_at_10_Pa": [12000.0, 11000.0, 10000.0], "log10_chance_per_collision_if_the_way_in_is_free": {"rev-vdW-DF2": [-3.1, -3.1, -3.1], "r²SCAN+rVV10": [-1.3, -1.6, -1.8], "optB88-vdW": [-3.3, -3.3, -3.2], "RPBE": [-13.6, -11.8, -10.5], "range": [12.3, 10.2, 8.7], "range_without_RPBE": [2.0, 1.7, 1.4]}}}, "in_rev-vdW-DF2": {"apart": {"CH3CH2OH*": "no bond to the slab", "CH3CHOH*": "C to 1 Ir", "H*": "H to 1 Ir"}, "along_the_path": {"before": {"eV_against_the_top_on_the_structures_mesh": -0.71, "parting_C5–H6_Å": 1.11, "bonded": "no bond to the slab"}, "top": {"eV_against_the_top_on_the_structures_mesh": 0.0, "parting_C5–H6_Å": 1.55, "bonded": "C to 1 Ir; H to 1 Ir"}, "after": {"eV_against_the_top_on_the_structures_mesh": -0.5, "parting_C5–H6_Å": 2.33, "bonded": "C to 1 Ir; H to 2 Ir"}}, "at_the_top": {"bonds_to_the_slab_Å": {"C5–Ir(s)": [2.4], "H6–Ir(s)": [1.64]}, "own_bonds_Å": {"C1–H2": 1.1, "C1–H3": 1.1, "C1–H4": 1.1, "C1–C5": 1.51, "C5–H7": 1.1, "C5–O8": 1.38, "O8–H9": 0.99}, "bader_charge_e": 0.05, "bader_charges_e": {"C1": 0.03, "H2": 0.01, "H3": 0.01, "H4": 0.02, "C5": 0.47, "H6": 0.01, "H7": 0.05, "O8": -1.08, "H9": 0.53}, "work_function_eV": {"the_layer_alone": 4.04, "with_it": 4.03}, "wavenumbers_cm-1": "779i 60 66 76 204 224 241 392 432 494 551 858 922 1002 1076 1152 1247 1335 1361 1420 1433 1987 2930 2935 2995 3014 3268", "to_the_nearest_spectators_Å": ["H7–H(l) 2.79", "H4–H(l) 2.92", "H9–H(l) 3.09"], "structure_Å": "C1 0.00 0.00 3.26; H2 0.30 -0.32 4.27; H3 -0.40 1.02 3.32; H4 -0.79 -0.67 2.89; C5 1.20 -0.07 2.35; H6 0.42 0.76 1.30; H7 1.55 -1.11 2.21; O8 2.19 0.80 2.77; H9 2.93 0.75 2.11; Ir(s) 0.99 0.00 -0.04; H(l) 2.95 -3.51 2.41; H(l) -3.34 0.68 2.48; H(l) 4.37 3.47 2.42"}}, "notes": ["CH3CH2OH* is bound differently on the clean face (O to 1 Ir), so the two faces' values are of unlike states.", "Some of the clean face's values are from a cell of another width.", "In RPBE the reactant lies above the free molecule at this structure, so barriers and rates from that state mean little there."], "doubts": ["The barrier to getting through the layer from the gas has no estimate here, and may be what limits this step."], "run_times": ["a search for a fragment's layers with the learned potential PET-MAD (230 atoms): 4,885 s on 16 vCPUs (AMD EPYC).", "anneals by molecular dynamics, and relaxations with a learned potential, and not DFT (180 atoms): 146 s on one shared H100.", "relaxations with a learned potential, and not DFT (180 atoms): 1 s on one shared H100.", "rev-vdW-DF2 relaxation of a slab in our DFT code, 4 runs (180 atoms): 257 to 403 s each on 16 vCPUs (AMD EPYC, Intel Xeon).", "a run of our DFT code that needed more memory, 2 runs (180 to 189 atoms): 241 to 338 s each on 16 vCPUs (AMD EPYC).", "rev-vdW-DF2 single point on a slab in our DFT code, with a search for lower electronic states, 2 runs (180 to 189 atoms): 884 to 2,414 s each on 32 vCPUs (AMD EPYC, Intel Xeon).", "a search for a fragment's poses with the learned potential PET-MAD (159 atoms): 1,469 s on 16 vCPUs (Intel Xeon).", "a search for a step's saddles with the learned potential PET-MAD, 2 runs (159 to 189 atoms): 2,035 to 5,993 s each on 16 vCPUs (AMD EPYC, Intel Xeon).", "a search for a fragment's poses among spectators with the learned potential PET-MAD (189 atoms): 1,022 s on 16 vCPUs (AMD EPYC).", "rev-vdW-DF2 search for a saddle and its ends in our DFT code, with the learned potential PET-MAD choosing the steps (189 atoms): 4,219 s on 16 vCPUs (Intel Xeon).", "r²SCAN+rVV10 single point on a slab in our DFT code, with a search for lower electronic states, 2 runs (180 to 189 atoms): 746 to 802 s each on 16 vCPUs (AMD EPYC).", "optB88-vdW single point on a slab in our DFT code, with a search for lower electronic states, 2 runs (180 to 189 atoms): 281 to 331 s each on 16 vCPUs (AMD EPYC).", "RPBE single point on a slab in our DFT code, with a search for lower electronic states, 2 runs (180 to 189 atoms): 160 to 235 s each on 16 vCPUs (AMD EPYC).", "rev-vdW-DF2 single point on a slab in our DFT code, with a search for lower electronic states (180 atoms): 118 s on 16 vCPUs (AMD EPYC).", "rev-vdW-DF2 force constants of an adsorbate by finite differences in our DFT code, 2 runs (189 atoms): 2,671 to 4,432 s each on 16 vCPUs (Intel Xeon)."]}